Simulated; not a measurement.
{"formula": "AgHgBr2Cl", "space_group": "P2_1/m", "property": "band gap", "method": {"name": "HSE06, without phonons or spin–orbit coupling, but for the values that name the coupling", "program": "dft", "known_error": "In our tests on 80 compounds of Cu or Ag, HSE06 missed the measured gap by 0.35 eV on average, and was usually too narrow."}, "notes": ["The change that spin–orbit coupling makes to the gap is from HSE06 made self-consistent with it.", "Coordinates of k are in the reciprocal axes of the conventional cell."], "structure": {"cell": {"a": 6.417, "b": 4.942, "c": 9.396, "beta": 112}, "sites": [["Ag", "2e", 0.1291, 0.25, 0.4976], ["Hg", "2e", 0.7457, 0.25, 0.001], ["Br", "2e", 0.1433, 0.25, 0.1794], ["Br", "2e", 0.6911, 0.25, 0.4685], ["Cl", "2e", 0.3586, 0.25, 0.8442]], "relaxed_in": "r²SCAN+rVV10", "starting_structure": "a calculated one from the Alexandria database"}, "values": {"band_gap_eV": 1.77, "gap_type": "direct", "valence_top_at": "Γ", "conduction_bottom_at": "Γ", "least_direct_gap_eV": 1.77, "band_gap_with_spin_orbit_eV": 1.76, "least_direct_gap_with_spin_orbit_eV": 1.76}, "ground_state": {"method": "r²SCAN+rVV10", "program": "dft", "energy_above_hull_meV_per_atom": 56, "band_gap_eV": 0.95, "band_gap_with_spin_orbit_eV": 0.94, "magnetic_order": "none"}, "notes_on_the_results": {"notes": ["The valence bands are as high at the zone-boundary point k = (0, 0, 0.5), to within 0.01 eV.", "The remaining notes are on the crystal's structure and ground state.", "Started from a learned potential's guess instead, DFT relaxes the crystal into another form, with space group P2_1/m and 27.48 Å³ per atom, which is 3 meV per atom lower."]}, "run_times": {"this_property": ["HSE06 single point (10 atoms, 64 k-points): 48 s on 16 vCPUs (Intel Xeon).", "HSE06 single point with band energies (10 atoms, 12 k-points, bands at 1 k-point): 8 s on 16 vCPUs (Intel Xeon).", "HSE06+SOC single point with band energies (10 atoms, 12 k-points, bands at 1 k-point): 67 s on 16 vCPUs (Intel Xeon).", "Together these used 33 vCPU-minutes."]}}